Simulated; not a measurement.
{"formula": "Ca2PtIrO6", "space_group": "C2/m", "property": "relaxed structure and formation energy", "method": {"name": "r²SCAN", "program": "Our DFT code, and our DFT code for spin–orbit coupling, in r²SCAN's locally collinear form", "known_error": "On oxides and halides in our tests, it missed measured formation enthalpies by 0.07 eV per atom and volumes by 1% on average. Its competing phases and elements may have used any of our builds. Put on one zero, their energies agreed within 0.13 meV per atom in nine of ten, but about one magnetic run in fifty ended in another state."}, "notes": ["A learned potential took the relaxation's first steps, and DFT finished it. No distortion of lower symmetry was looked for, except any that an order of spins or orbitals brings, so the crystal may be unstable against one.", "The values with spin–orbit coupling rest on a further run, with no atom moved and the spins started along c. All the others leave it out. In our tests on six compounds, our DFT code and VASP differed by 0.01 eV per atom on average in the coupling's effect on the formation energy.", "The hull is built from a list of measured and predicted phases of these elements, in the same method. Most of those were relaxed by a learned potential and then loosely by DFT, which in a few left the potential's cell as it was.", "In our tests the cohesive energies of 22 transition metals missed by 0.4 eV per atom on average, and a compound carries its elements' errors in proportion.", "A label such as O1 counts that element's sites, in the structure's order.", "The formation energy is relative to fcc Ca, fcc Pt, fcc Ir and O₂ molecules.", "Our list of phases has no other structure of this formula, so none was compared.", "The relaxed crystal is itself among the listed phases, one from the Materials Project.", "Its gap is called direct or indirect in the zone of the magnetic cell, which is 4 times as large as the crystal's primitive cell and folds its bands.", "The magnetic orders were compared without spin–orbit coupling, which is strong on Ir, and can change which is lowest.", "r²SCAN can choose the wrong magnetic order, or give one to a crystal that really has none."], "caution": "Some of these results are doubtful; see the notes after them.", "structure": {"cell": {"a": 9.856, "b": 3.161, "c": 7.297, "beta": 90.15}, "sites": [["Ca", "4i", 0.2482, 0, 0.2546], ["Pt", "2a", 0, 0, 0], ["Ir", "2c", 0, 0, 0.5], ["O", "4i", 0.0807, 0, 0.7463], ["O", "4i", 0.3712, 0, 0.9552], ["O", "4i", 0.3744, 0, 0.5511]], "relaxed_in": "r²SCAN", "before_relaxation": {"source": "a calculated one from the Materials Project", "space_group": "C2/m", "cell": {"a": 9.925, "b": 3.207, "c": 7.414, "beta": 90.22}, "sites": [["Ca", "4i", 0.2505, 0, 0.2539], ["Pt", "2a", 0, 0, 0], ["Ir", "2c", 0, 0, 0.5], ["O", "4i", 0.0814, 0, 0.7468], ["O", "4i", 0.3706, 0, 0.9552], ["O", "4i", 0.3755, 0, 0.5503]]}}, "values": {"formation_energy_eV_per_atom": -1.849, "energy_above_hull_meV_per_atom": 5, "cohesive_energy_eV_per_atom": 5.25, "band_gap_eV": 0.28, "gap_is_direct": false, "least_direct_gap_eV": 0.32, "density_g_per_cm3": 8.23, "volume_Å3_per_atom": 11.37, "magnetic_order": "antiferromagnetic", "kind_of_order_is_decided_in_this_method": true, "net_moment_μB_per_formula_unit": 0.0, "formation_energy_with_spin_orbit_eV_per_atom": -1.866, "band_gap_with_spin_orbit_eV": 0.35, "dimensions_of_bonding": 3, "is_polar": false, "nearest_neighbours_Å": {"Ir–O": 1.96, "Pt–O": 2.02, "Ca–O": 2.31}, "neighbours": {"Ca": "8 O at 2.31 to 2.50 Å [1 more O at 3.24 Å]", "Pt": "6 O (2 at 2.02 and 4 at 2.05 Å) [PtO₆ octahedron, angles 79 to 101°]", "Ir": "6 O (2 at 1.96 and 4 at 2.04 Å) [IrO₆ octahedron, angles 79 to 101°]", "O1": "1 Ir at 1.96 Å, 1 Pt at 2.02 Å (Ir–O–Pt 133°) and 2 Ca at 2.31 Å", "O2": "2 Pt at 2.05 Å (101° apart) and 3 Ca (2 at 2.49 and 1 at 2.50 Å)", "O3": "2 Ir at 2.04 Å (101° apart) and 3 Ca (2 at 2.44 and 1 at 2.49 Å)"}, "shortest_distances_of_other_pairs_Å": {"Ca–Ir": 3.04, "Ca–Pt": 3.07, "Ca–Ca": 3.16, "Pt–Pt": 3.16, "Ir–Ir": 3.16, "Pt–Ir": 3.65}, "lowest_mixture_of_other_formulas": [{"formula": "Ca5Ir3O12", "space_group": "P-62m", "share_of_atoms": 0.667, "formation_energy_eV_per_atom": -2.159, "structure_is_from": "OQMD"}, {"formula": "CaPt3O6", "space_group": "Cmmm", "share_of_atoms": 0.333, "formation_energy_eV_per_atom": -1.242, "structure_is_by_analogy": true}], "energy_above_that_mixture_meV_per_atom": 5}, "notes_on_the_results": {"notes": ["Through its 8 O, Ca shares faces with 2 Ca, edges with 4 Ca, 3 Pt and 3 Ir, and corners with 2 Pt and 2 Ir. Through its 6 O, Pt shares edges with 6 Ca and 2 Pt, and corners with 4 Ca and 2 Ir. Through its 6 O, Ir shares edges with 6 Ca and 2 Ir, and corners with 4 Ca and 2 Pt.", "Spin–orbit coupling changes the gap by at most a third, and on average narrows the direct gaps by under a third of the least one, so the bands are taken not to be inverted by it.", "Without a U, the gap in r²SCAN of a compound with moments on an open d shell can be several times too narrow.", "The two runs' gaps are 0.35 eV with the coupling and 0.30 eV without it. The gap with the coupling is given as it stands, so its difference from the ground state's own gap includes the change of PAW data. The spins' common axis was held where it started, and another may be lower in energy.", "With spin–orbit coupling, Ir's spin density can point many ways within each atom, and r²SCAN has no unique form for that. The run with it takes the locally collinear form, which follows the spin's direction at each point. The gap and Ir's spin can depend strongly on that choice, and on the code. The projected form, which is our DFT code's default and takes only the spin along one axis, tends to give narrower gaps, and the multicollinear form wider ones. None is known to be the most accurate. We haven't tested this form's energies or densities of states against another code."]}, "run_times": {"relaxation_and_ground_state": ["The learned potential PET-MAD, first guess at the structure, which DFT may not use (10 atoms): 19 s on 4 vCPUs (AMD EPYC).", "Our DFT code, r²SCAN single point, 5 runs: from 5 s (10 atoms, 96 k-points, spin-polarised) to 32 s (20 atoms, 160 k-points, spin-polarised, light settings) on 4 vCPUs, summing to 79 s.", "Our DFT code, r²SCAN single point, 11 runs (spin-polarised): from 7 s (20 atoms, 144 k-points, light settings) to 46 s (40 atoms, 100 k-points, light settings) on 16 vCPUs (AMD EPYC), summing to 3.6 min.", "Our DFT code, r²SCAN single point, 3 runs (spin-polarised): from 3 s (20 atoms, 144 k-points, light settings) to 6 s (40 atoms, 200 k-points) on one H100 GPU, summing to 12 s.", "Our DFT code, r²SCAN relaxation (10 atoms, 400 k-points, spin-polarised, 6 steps): 13 s on 16 vCPUs (AMD EPYC).", "Our DFT code, r²SCAN relaxation (20 atoms, 80 k-points, spin-polarised, 5 steps): 37 s on 4 vCPUs (AMD EPYC 9R14).", "Our DFT code, r²SCAN relaxation (40 atoms, 200 k-points, spin-polarised, 5 steps): 9 s on one H100 GPU.", "Our DFT code, r²SCAN single point with band energies (40 atoms, 200 k-points, bands at 204 k-points, spin-polarised): 3.1 min on 16 vCPUs (AMD EPYC).", "Our DFT code, r²SCAN single point with band energies (40 atoms, 200 k-points, bands at 80 k-points, spin-polarised): 7 s on one H100 GPU.", "Our DFT code, r²SCAN single point with band energies (40 atoms, 30 k-points, bands at 15 k-points, spin-polarised): 54 s on 16 vCPUs (Intel Xeon).", "Our DFT code, r²SCAN+SOC single point with band energies (40 atoms, 30 k-points, bands at 15 k-points, with a search for the band edges over many further k-points): 7.4 min on 16 vCPUs (Intel Xeon).", "Together these used 4.2 vCPU-hours and 28 s of an H100."]}}